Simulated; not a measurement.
{"formula": "Dy2Tc2O7", "space_group": "Fd-3m", "property": "lattice thermal conductivity", "of": {"temperature_K": 300}, "method": {"name": "the phonons' Boltzmann equation with three-phonon, four-phonon and isotope scattering but none by spins, and wave-like tunnelling between branches, on forces from r²SCAN", "program": "Our DFT code, phono3py 4.13 and FourPhonon 1.3, with our own scripts for the force constants", "known_error": "In our test of r²SCAN near 300 K on 44 crystals that are bonded in three dimensions, it lay typically 13% above single crystals' measured values and 50% above polycrystals', and one in ten was off by a factor of 2. None of those was a metal or a magnet, or held hydrogen."}, "notes": ["The crystal is taken as perfectly ordered, and any mixing of its elements on one kind of site, as in a solid solution, would usually lower the conductivity, and greatly if their masses differ widely.", "The conductivity is a mean over directions, for the perfect lattice as it is at 0 K, whether or not that survives to this temperature.", "The force constants were fitted to the forces in 18 randomly displaced supercells, with Born charges found by perturbation theory in our DFT code with PBEsol+U, on the crystal as relaxed in that, with a U of 3.5 eV on Tc.", "The strongest bonds set the cubic forces' share, which says little of a loosely held atom.", "The carriers' medians are weighted by the heat that each mode carries, and that of the free path needn't be the product of the other two. These medians follow whichever modes still carry the heat, so more scattering can raise them.", "Branches are counted from the lowest at each wavevector.", "The phonons' mesh has 343 wavevectors, and a listed mode's share of the heat is that of all its equivalent wavevectors together. The modes nearest Γ also stand for the longer waves that the mesh misses, so their shares, and those of the lowest frequencies, depend on the mesh.", "Tunnelling between branches is in the conductivity, and is left out of the shares of the heat and of the medians.", "The 4f levels of Dy, which scatter phonons and hold heat in a real crystal, are left out.", "The heat capacity and the diffusivity too are the vibrations' alone.", "Tc is taken as one isotope, and the defects that radioactive decay leaves in a real crystal, which lower its conductivity, are left out.", "Wavevectors q are in the reciprocal axes of the conventional cell.", "Our tests of these vibrations against measurement had no crystal with a partly filled 4f shell in the core.", "The remaining notes are on the crystal's structure and ground state.", "Dy is calculated as trivalent, with its 4f electrons held in the core, so their moment and levels are left out. Its PAW file is pslibrary's, regenerated with an added f projector that was set by agreement with VASP.", "r²SCAN can choose the wrong magnetic order, or give one to a crystal that really has none."], "caution": "The crystal's structure or ground state is in some doubt; see the notes after the results.", "structure": {"origin_choice": 2, "cell": {"a": 10.21}, "sites": [["Dy", "16c", 0, 0, 0], ["Tc", "16d", 0.5, 0.5, 0.5], ["O", "8a", 0.125, 0.125, 0.125], ["O", "48f", 0.4132, 0.125, 0.125]], "relaxed_in": "r²SCAN", "starting_structure": "a calculated one from the Materials Project"}, "values": {"conductivity_W_per_m_K": 3.3, "isotopically_pure_conductivity_W_per_m_K": 3.3, "conductivity_in_100_nm_grains_W_per_m_K": 2.3, "frequency_below_which_heat_is_carried_in_100_nm_grains_cm-1": {"50%": 65, "90%": 240}, "percent_of_heat_by_the_lowest_three_branches_in_100_nm_grains": 54, "lattice_thermal_diffusivity_mm2_per_s": 1.2, "isochoric_heat_capacity_MJ_per_m3_K": 2.66, "heat_carriers": {"median_free_path_nm": 33, "median_speed_km_per_s": 3.2, "median_lifetime_ps": 9.2, "percent_of_heat_capacity_that_carries_half_the_heat": 0.5}, "frequency_below_which_heat_is_carried_cm-1": {"50%": 51, "90%": 190}, "percent_of_heat_by_frequency_cm-1": {"0 to 50": 42, "50 to 100": 38, "100 to 150": 5, "150 to 200": 6, "200 to 250": 3, "250 to 300": 1, "over 300": 5}, "percent_of_heat_by_branch": {"1": 31, "2": 27, "3": 9, "4": 1, "5": 1, "6": 10, "7 to 66": 22}, "modes_that_carry_the_most_heat": [{"branch": 1, "at": "q = (1/7, 1/7, 1/7)", "equivalent_wavevectors": 8, "frequency_cm-1": 28, "speed_km_per_s": 3.3, "lifetime_ps": 52, "percent_of_heat": 13.0}, {"branch": 2, "at": "q = (1/7, 1/7, 1/7)", "equivalent_wavevectors": 8, "frequency_cm-1": 28, "speed_km_per_s": 3.3, "lifetime_ps": 52, "percent_of_heat": 13.0}, {"branch": 1, "at": "q = (2/7, 2/7, 0)", "equivalent_wavevectors": 12, "frequency_cm-1": 43, "speed_km_per_s": 2.8, "lifetime_ps": 32, "percent_of_heat": 6.8}, {"branch": 6, "at": "q = (2/7, 2/7, 0)", "equivalent_wavevectors": 12, "frequency_cm-1": 82, "speed_km_per_s": 5.3, "lifetime_ps": 6.7, "percent_of_heat": 5.0}, {"branch": 1, "at": "q = (3/7, 1/7, 1/7)", "equivalent_wavevectors": 24, "frequency_cm-1": 51, "speed_km_per_s": 2.8, "lifetime_ps": 13, "percent_of_heat": 4.8}, {"branch": 3, "at": "q = (1/7, 1/7, 1/7)", "equivalent_wavevectors": 8, "frequency_cm-1": 53, "speed_km_per_s": 6.2, "lifetime_ps": 5.0, "percent_of_heat": 4.5}, {"branch": 6, "at": "q = (3/7, 1/7, 1/7)", "equivalent_wavevectors": 24, "frequency_cm-1": 93, "speed_km_per_s": 4.6, "lifetime_ps": 4.1, "percent_of_heat": 4.1}, {"branch": 2, "at": "q = (3/7, 1/7, 1/7)", "equivalent_wavevectors": 24, "frequency_cm-1": 51, "speed_km_per_s": 2.7, "lifetime_ps": 9.6, "percent_of_heat": 3.5}], "heat_capacity_weighted_anharmonic_linewidth_percent_of_frequency": 3.8, "cubic_forces_at_classical_thermal_displacements_percent_of_harmonic": 14, "four_phonon_percent_of_heat_carrying_phonons_scattering": 14, "tunnelling_percent_of_conductivity": 15}, "ground_state": {"method": "r²SCAN", "program": "our DFT code", "energy_above_hull_meV_per_atom": 0, "magnetic_order_without_4f_moments": "antiferromagnetic"}, "notes_on_the_results": {"notes": ["The forces are those of the antiferromagnetic state that was calculated, at 0 K. Its spins then have less symmetry than the crystal, so the fit averages the force constants over their domains, and misses the harmonic forces by 5.8%. Heat that the spins carry is left out, and so is their scattering of phonons. That scattering would lower the lattice's part, above all where the spins are disordered. In our test at 300 K, MnF₂, MnO and MnTe, and NiO and Fe₂O₃ with a U, came out at 0.7 to 1.4 times their measured conductivities, but Cr₂O₃ at 3.4 times.", "The conductivity would be 27% higher without four-phonon scattering, and unchanged in the relaxation-time approximation.", "Our own correction for the longest sound waves, which phono3py's mesh samples poorly, gives 17% of the conductivity.", "The grains' walls are taken to scatter every phonon. The conductivity in grains includes 0.48 W/(m K) of tunnelling, which was calculated again with the walls' scattering added to the modes' widths.", "Tunnelling isn't calculated again for the mean values without four-phonon scattering and with one isotope of each element, but is held at 0.48 W/(m K).", "By the fitted force constants, the lowest optical mode at Γ is 60 cm⁻¹, with 100% of its kinetic energy on Dy; and the lowest mode of the waves that double the cell, at L, is 63 cm⁻¹, moving the atoms mostly across the wavevector, with 100% of its kinetic energy on Dy. A mode can be low because its atoms are heavy, so these shares needn't show which atom is held most loosely.", "A separate calculation of its harmonic spectrum, by frozen waves, found no imaginary mode at its own wavevectors.", "The remaining notes are on the crystal's structure and ground state.", "In its magnetic order, a distortion shifts atoms by up to 0.01 Å, which is averaged out in the structure that is given.", "Without a U, the gap in r²SCAN of a compound with moments on an open d shell can be several times too narrow."]}, "run_times": {"this_property": ["Drawing of randomly displaced supercells: 2 s on 4 vCPUs (AMD EPYC).", "Our DFT code, r²SCAN single point, 22 runs (spin-polarised): from 38 s (132 atoms, 4 k-points) to 8.1 min (220 atoms, 12 k-points) on 16 vCPUs (AMD EPYC), summing to 56 min.", "Our DFT code, PBEsol+U single point (44 atoms, 36 k-points, spin-polarised): 71 s on 4 vCPUs (AMD EPYC).", "Our DFT code, PBEsol+U single point (44 atoms, 72 k-points, spin-polarised): 33 s on 16 vCPUs (AMD EPYC).", "Our DFT code, PBEsol+U relaxation (44 atoms, 36 k-points, spin-polarised, 6 steps): 1.9 min on 16 vCPUs (AMD EPYC).", "Our DFT code, PBEsol+U single point with band energies, 2 runs (44 atoms, 72 k-points, spin-polarised): 50 s (bands at 6 k-points) and 82 s (bands at 29 k-points) on 16 vCPUs (AMD EPYC).", "Our DFT code, PBEsol+U DFPT permittivity and Born charges with their ground state (44 atoms, 36 k-points, 144-point k-mesh for the field's response in a reduced basis, spin-polarised): 7.6 min on 32 vCPUs (AMD EPYC).", "phono3py and FourPhonon, phonon Boltzmann transport with three-phonon scattering and randomly sampled four-phonon processes, after a fit of force constants to given forces (22 atoms, 343 three-phonon q-points): 73 s on 16 vCPUs (AMD EPYC).", "Together these used 21 vCPU-hours."]}}